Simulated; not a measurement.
{"formula": "Ag2CdSnSe3S", "space_group": "Cm", "property": "point defect", "of": {"defect": "N on Se's site", "site": ["Se", "4b", 0.1202, 0.2434, 0.7351]}, "method": {"name": "HSE06 supercell at one k-point, with the atoms held where r²SCAN+rVV10 left them after a search in PBEsol, and corrected for its size", "program": "VASP 6.6.1, with our DFT code for the band gap and the permittivities, our DFT code for the step to the valence-band top, and pydefect 0.10.1 for the correction", "known_error": "Only two deep acceptors' levels were checked, which were 0.06 and 0.13 eV deeper than measured. Any check of this hybrid's levels against measurement, here or in the notes, used r²SCAN's step from the supercell's highest filled level to the valence-band top. None was repeated with the hybrid's own step, which is used here. That step is calculated in our DFT code, and is taken to be the same in VASP."}, "notes": ["Only the nearest neighbours are listed, so longer bonds may be left out.", "The remaining notes are on the crystal's structure and ground state.", "r²SCAN+rVV10 puts Cu's and Ag's filled d levels too high, so such a compound's gap is typically 0.6 to 1.1 eV too narrow, and can close."], "caution": "Some of these results are doubtful; see the notes after them.", "values": {"host_band_gap_eV": 0.82, "stable_charges": [0, -1], "transition_levels": [{"charges": "0/-1", "above_valence_band_eV": 0.31, "below_conduction_band_eV": 0.51}]}, "structure": {"cell": {"a": 8.29, "b": 8.4, "c": 7.368, "beta": 123.9}, "sites": [["Ag", "4b", 0, 0.2329, 0], ["Cd", "2a", 0.4971, 0, 0.4806], ["Sn", "2a", 1.0028, 0, 0.4867], ["Se", "2a", 0.6324, 0, 0.2278], ["Se", "4b", 0.1202, 0.2434, 0.7351], ["S", "2a", 0.1245, 0, 0.253]], "relaxed_in": "r²SCAN+rVV10", "starting_structure": "a calculated one from the Open Quantum Materials Database"}, "ground_state": {"method": "r²SCAN+rVV10", "program": "our DFT code", "energy_above_hull_meV_per_atom": 18, "magnetic_order": "none"}, "notes_on_the_results": {"notes": ["Charges from +1 to −1 were calculated, in a supercell of 48 atoms whose images lie 11.2 Å apart. There, at one mean-value k-point, away from Γ, VASP relaxed nine defect structures with PBEsol, and then, with r²SCAN+rVV10, the best at each charge that the defect held. A relaxation stops, often at its first step in the second functional, once it is predicted to gain under 4 meV more in the first or 8 meV in the second, and that gain is counted. One that runs out of steps may have up to 50 meV left. The size correction (after Kumagai and Oba) uses a static permittivity of 9.9 to 11.5 by axis, from our DFT code's perturbation theory with r²SCAN. That functional gives this crystal a direct gap of only 0.28 eV, so the permittivity is a rough one, from a coarse k-mesh that avoids the points of high symmetry. Of two sites it is on the one that is lowest at a charge of −1, by 0.06 eV in PBEsol. Its other charges were started only there, and on another site its levels may differ.", "VASP then ran HSE06 on three of the defect's structures and on the perfect cell, with the atoms held. Those are the states that were stable in r²SCAN or might become so, and the hybrid hasn't tested any other charge. The valence-band top is the perfect cell's highest level, moved by HSE06's own step from its k-point to the true top, and the gap of 0.8 eV is HSE06's by our DFT code. These values leave out spin–orbit coupling, which narrows the ground state's gap by 0.03 eV. The step from the perfect cell's highest filled level to the valence-band top is 0.21 eV, by two HSE06 runs in our DFT code on r²SCAN+rVV10's structures: the perfect supercell at its one k-point, and the crystal's own cell on a k-mesh. Having only one k-point shifts that level, usually downwards through the exact exchange, and counting the step from it cancels that error.", "As the Fermi level rises through the gap, the defect's charge goes from 0 to −1. (0/−1) lies 0.31 eV above the valence-band top and 0.51 eV below the conduction-band bottom. No positive state was found to be stable in the gap (though the crossing (+1/0) lies only 0.45 eV inside the valence band).", "Counting from the valence-band top, the study from r²SCAN+rVV10's energies, in the same gap, has (0/−1) at 0.47 eV. Not all of that study's levels are settled.", "At a charge of −1, it has 1 Sn at 2.01 Å, 1 Cd at 2.18 Å and 2 Ag at 2.21 Å, where Se had 1 Sn at 2.55 Å, 2 Ag at 2.63 Å and 1 Cd at 2.66 Å, and lies 0.3 Å off the site. At a charge of 0, with one unpaired electron and 45% of the atoms' spin on one N, it has 1 Sn at 2.05 Å, 2 Ag at 2.18 Å and 1 Cd at 2.22 Å, where Se had 1 Sn at 2.55 Å, 2 Ag at 2.63 Å and 1 Cd at 2.66 Å, and lies 0.3 Å off the site.", "At a charge of +1 at least one starting structure didn't settle, or rearranged the whole cell, and is left out."]}, "run_times": {"this_property": ["Our DFT code, r²SCAN single point, 2 runs (8 atoms): 12 s (45 k-points) and 30 s (180 k-points) on 4 vCPUs (AMD EPYC).", "Our DFT code, r²SCAN single point with band energies (8 atoms, 120 k-points, bands at 172 k-points): 19 s on 16 vCPUs (AMD EPYC).", "Our DFT code, r²SCAN single point with band energies, 2 runs (8 atoms): 17 s (100 k-points, bands at 4 k-points) and 21 s (120 k-points, bands at 5 k-points) on 4 vCPUs (AMD EPYC).", "Our DFT code, HSE06 single point with band energies, 2 runs (8 atoms, 75 k-points): 1.8 min (bands at 1 k-point) and 2.6 min (bands at 5 k-points) on 16 vCPUs.", "Our DFT code, HSE06 single point (8 atoms, 75 k-points): 2.3 min on 16 vCPUs (Intel Xeon).", "Our DFT code, r²SCAN DFPT permittivity and Born charges with their ground state (8 atoms, 45 k-points): 2.2 min on 16 vCPUs (AMD EPYC).", "Our DFT code, r²SCAN DFPT Γ-point phonons with their ground state (8 atoms, 45 k-points): 7.6 min on 16 vCPUs (AMD EPYC).", "pydefect, finite-size charge corrections, 11 runs: 2 to 3 s each on 4 vCPUs, summing to 23 s.", "Our DFT code, HSE06 single point of the perfect supercell for the step to the valence-band top (48 atoms, 1 k-point): 15 s on 16 vCPUs (Intel Xeon).", "Our DFT code, HSE06 single point with band edges for the step to the valence-band top (8 atoms, 100 k-points): 34 s on 16 vCPUs (Intel Xeon).", "Its runs, timed or not, include those on the perfect crystal, and the semilocal search for the defect's structures."]}}